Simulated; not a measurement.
{"material": "Ga(010) on La₂O₃(0001) (A-type sesquioxide structure)", "family": "metal films on oxides and halides", "design": {"metal": "Ga(010)", "substrate": "La2O3(0001)"}, "interface": "Ga(010) on La₂O₃(0001) (A-type sesquioxide structure)", "metal_structure": "α-gallium", "model": "A clean film on a clean face, at 0 K. It is strained to a common cell with at least six of its atoms to a layer, and never to a smaller one or a multiple of that, even where the two lattices match, so it usually meets the face at many different sites. The work of adhesion is the work to part them, or twice the metal's surface energy if that is less. The contact angle follows from it by the Young–Dupré equation.", "method": "r²SCAN+rVV10 with PAW at 450 eV, in the DFT code. The learned potential PET-MAD searched for the face's reconstruction and the film's placing, and DFT relaxed the lowest that it found, with the ceramic's lower half held and the film's outer layers rigid. There is no dipole correction. Each material's crystal and surface energy, and an insulator's band edges, were calculated once beforehand, and aren't among this design's timed runs.", "check_against_measurements": {"summary": "The work of adhesion was compared with published wetting, mostly read at second hand (Harding 1970, Ogino 1973, Li 1992, Gladkikh 2015, and others). Nearly all is of liquid drops, whose works were divided by 0.78, the median ratio of the liquids' measured tensions to the calculated surface energies. On 46 pairs, changes were 0.73 J/m² off, against 0.84 for predicting none, but changes of substrate alone were no better than predicting none, and Fe, Co and Ni on silica came out about 1 J/m² too low. So the least change is supported only for a change of metal. A single contact angle, fitted to all pairs, does better, at 0.60. Pairs that reacted in the laboratory were left out, though some are allowed here, such as Ti on MgO. The angle was not scored, and the height and the barrier are unchecked. Three pairs that were found later, on Y₂O₃ and BaTiO₃, were missed by 0.4 to 0.6 J/m², and leave those figures nearly as they are. Only 16 of the listed crystals were compared, so the rest are unchecked, as are films of Sb, Bi and compounds.", "properties": {"work of adhesion": {"bar": "missed, with an error in a change of 0.73 J/m² where at most 0.45 was allowed, and 73% of signs right where 80% were needed", "least_change_taken_as_resolved": "0.8 J/m²"}}, "failed": {"a work of adhesion's change between two substrates": "an error in a change of 0.68 J/m², against a bar of 0.45 and 0.60 for predicting no change"}}, "warnings": ["To fit the cell, the film is strained by over 7% in one direction, far more than a thick film would hold. The work to part is that strained film's, while the metal's surface energy, which sets the contact angle and caps the work of adhesion, is the unstrained one."], "caution": "Some of these results are doubtful; see the notes after them.", "work_of_adhesion_J_per_m2": 0.93, "work_to_part_J_per_m2": 0.93, "work_to_part_before_sides_relax_J_per_m2": 1.76, "work_to_part_by_PET_MAD_J_per_m2": 0.99, "given_back_as_sides_relax_J_per_m2": {"film": 0.28, "ceramic": 0.55}, "contact_angle_degrees": 107, "metal_surface_energy_J_per_m2": 1.32, "ceramic_surface_energy_mean_of_both_faces_J_per_m2": 0.98, "first_layer_above_highest_ceramic_atom_angstrom": 1.79, "first_layer_to_nearest_ceramic_atom": {"Ga–O": {"least_angstrom": 1.91, "mean_angstrom": 2.64, "film_atoms": 8, "film_atoms_near_the_least": 4, "near_means_within_angstrom": 0.35}, "Ga–La": {"least_angstrom": 3.15, "mean_angstrom": 3.35, "film_atoms": 8, "film_atoms_near_the_least": 6, "near_means_within_angstrom": 0.35}}, "in_the_top_angstrom_of_a_cell_of_the_bare_face": "1 O and 1 La", "area_angstrom2": 80.2, "film_principal_strains": [0.0751, -0.0691], "angle_as_laid_between_film_shortest_in_plane_bond_and_face_shortest_repeat_degrees": 13.3, "k_mesh": [4, 2, 1], "electron_barrier_with_HSE06_edges_eV": 1.87, "ceramic_HSE06_gap_on_its_mesh_eV": 5.29, "barrier_range_over_the_middle_atoms_eV": 0.32, "barrier_definition": "The bulk's HSE06 conduction edge, lined up on the electrostatic potential at the slab's middle atoms, less the slab's r²SCAN+rVV10 Fermi level. The range is the span of those atoms' line-ups. That span is between single sites of a thin, relaxed slab, and isn't the mean's error. In 173 test designs the innermost atoms alone moved the mean by at most about 0.25 eV.", "bulk_HSE06_and_r2SCAN_edges_seconds_on_16_CPUs": 53, "crystals": ["Ga is indexed in Cmce, with a = 4.461 Å, b = 7.564 Å, c = 4.491 Å, as DFT relaxed it."], "structure_relaxed_by_PET_MAD": {"cell_angstrom": [[0.0, 6.805, 0.0], [-11.786, 0.0, 0.0], [0.0, 0.0, 32.669]], "elements": ["O", "O", "O", "O", "O", "O", "La", "La", "La", "La", "La", "La", "O", "O", "O", "O", "O", "O", "La", "La", "La", "La", "La", "La", "O", "O", "O", "O", "O", "O", "O", "O", "O", "O", "O", "O", "La", "La", "La", "La", "La", "La", "O", "O", "O", "O", "O", "O", "La", "La", "La", "La", "La", "La", "O", "O", "O", "O", "O", "O", "Ga", "Ga", "Ga", "Ga", "Ga", "Ga", "Ga", "Ga", "Ga", "Ga", "Ga", "Ga", "Ga", "Ga", "Ga", "Ga", "Ga", "Ga", "Ga", "Ga", "Ga", "Ga", "Ga", "Ga", "Ga", "Ga", "Ga", "Ga", "Ga", "Ga", "Ga", "Ga", "Ga", "Ga", "Ga", "Ga", "Ga", "Ga", "Ga", "Ga", "Ga", "Ga", "Ga", "Ga", "Ga", "Ga", "Ga", "Ga"], "positions_angstrom": [[-7.852, 2.272, 5.5], [-9.816, 5.675, 5.5], [-3.923, 2.272, 5.5], [-5.888, 5.675, 5.5], [-11.78, 2.272, 5.5], [-1.959, 5.675, 5.5], [-5.876, 1.147, 6.103], [-7.84, 4.549, 6.103], [-1.947, 1.147, 6.103], [-3.911, 4.549, 6.103], [-9.804, 1.147, 6.103], [-11.768, 4.549, 6.103], [-7.876, 6.79, 7.606], [-9.841, 3.388, 7.606], [-3.948, 6.79, 7.606], [-5.912, 3.388, 7.606], [-0.019, 6.79, 7.606], [-1.983, 3.388, 7.606], [-7.853, 2.271, 9.084], [-9.818, 5.673, 9.084], [-3.925, 2.271, 9.084], [-5.889, 5.673, 9.084], [-11.782, 2.271, 9.084], [-1.96, 5.673, 9.084], [-5.893, 1.134, 9.743], [-7.857, 4.536, 9.743], [-1.964, 1.134, 9.743], [-3.929, 4.536, 9.743], [-9.822, 1.134, 9.743], [-0.0, 4.536, 9.743], [-7.87, 2.344, 11.549], [-9.809, 5.628, 11.592], [-3.908, 2.229, 11.582], [-5.917, 5.639, 11.579], [-0.003, 2.222, 11.587], [-1.948, 5.746, 11.548], [-5.941, 1.121, 12.188], [-7.857, 4.576, 12.213], [-1.96, 1.174, 12.197], [-3.891, 4.523, 12.188], [-9.772, 1.105, 12.221], [-11.831, 4.505, 12.216], [-7.796, 0.415, 13.649], [-10.127, 2.909, 14.052], [-4.208, -0.36, 13.975], [-5.597, 3.095, 13.956], [0.3, -0.513, 14.049], [-2.019, 3.813, 13.637], [-7.858, 2.14, 15.248], [-9.924, 5.362, 15.468], [-3.981, 2.012, 15.244], [-5.841, 5.391, 15.287], [0.086, 1.977, 15.458], [-1.972, 5.564, 15.202], [-6.075, 0.782, 16.246], [-7.907, 4.522, 14.733], [-1.915, 1.13, 14.701], [-3.687, 4.172, 16.275], [-9.576, 0.77, 16.298], [-0.272, 4.173, 16.308], [-3.28, 7.525, 18.028], [-12.344, 11.097, 18.196], [-9.598, 7.59, 18.208], [-6.655, 10.758, 18.004], [-5.936, 7.375, 18.13], [-3.31, 10.645, 18.112], [-12.337, 7.057, 18.103], [-9.206, 10.442, 18.113], [-2.282, 5.793, 19.632], [-11.029, 9.229, 19.574], [-7.862, 5.857, 19.467], [-5.019, 9.333, 19.582], [-4.897, 12.233, 19.516], [-13.55, 8.984, 19.542], [-10.498, 12.307, 19.566], [-7.663, 8.825, 19.564], [-5.14, 5.937, 21.963], [-2.194, 9.339, 21.963], [-11.033, 5.937, 21.963], [-8.087, 9.339, 21.963], [-4.639, 8.76, 21.963], [-13.479, 12.163, 21.963], [-10.532, 8.76, 21.963], [-7.586, 12.163, 21.963], [-3.667, 11.04, 23.388], [-12.506, 7.638, 23.388], [-9.56, 11.04, 23.388], [-6.614, 7.638, 23.388], [-3.166, 7.059, 23.388], [-12.006, 10.462, 23.388], [-9.059, 7.059, 23.388], [-6.112, 10.462, 23.388], [-3.667, 7.638, 25.745], [-12.506, 11.04, 25.745], [-9.56, 7.638, 25.745], [-6.614, 11.04, 25.745], [-6.112, 7.059, 25.745], [-3.166, 10.462, 25.745], [-12.006, 7.059, 25.745], [-9.059, 10.462, 25.745], [-2.194, 5.937, 27.17], [-11.033, 9.339, 27.17], [-8.087, 5.937, 27.17], [-5.14, 9.339, 27.17], [-4.639, 12.163, 27.17], [-13.479, 8.76, 27.17], [-10.532, 12.163, 27.17], [-7.586, 8.76, 27.17]]}, "structure_relaxed_by_DFT": {"cell_angstrom": [[0.0, 6.805, 0.0], [-11.786, 0.0, 0.0], [0.0, 0.0, 32.669]], "elements": ["O", "O", "O", "O", "O", "O", "La", "La", "La", "La", "La", "La", "O", "O", "O", "O", "O", "O", "La", "La", "La", "La", "La", "La", "O", "O", "O", "O", "O", "O", "O", "O", "O", "O", "O", "O", "La", "La", "La", "La", "La", "La", "O", "O", "O", "O", "O", "O", "La", "La", "La", "La", "La", "La", "O", "O", "O", "O", "O", "O", "Ga", "Ga", "Ga", "Ga", "Ga", "Ga", "Ga", "Ga", "Ga", "Ga", "Ga", "Ga", "Ga", "Ga", "Ga", "Ga", "Ga", "Ga", "Ga", "Ga", "Ga", "Ga", "Ga", "Ga", "Ga", "Ga", "Ga", "Ga", "Ga", "Ga", "Ga", "Ga", "Ga", "Ga", "Ga", "Ga", "Ga", "Ga", "Ga", "Ga", "Ga", "Ga", "Ga", "Ga", "Ga", "Ga", "Ga", "Ga"], "positions_angstrom": [[-7.852, 2.272, 5.5], [-9.816, 5.675, 5.5], [-3.923, 2.272, 5.5], [-5.888, 5.675, 5.5], [-11.78, 2.272, 5.5], [-1.959, 5.675, 5.5], [-5.876, 1.147, 6.103], [-7.84, 4.549, 6.103], [-1.947, 1.147, 6.103], [-3.911, 4.549, 6.103], [-9.804, 1.147, 6.103], [-11.768, 4.549, 6.103], [-7.876, 6.79, 7.606], [-9.841, 3.388, 7.606], [-3.948, 6.79, 7.606], [-5.912, 3.388, 7.606], [-0.019, 6.79, 7.606], [-1.983, 3.388, 7.606], [-7.853, 2.271, 9.084], [-9.818, 5.673, 9.084], [-3.925, 2.271, 9.084], [-5.889, 5.673, 9.084], [-11.782, 2.271, 9.084], [-1.96, 5.673, 9.084], [-5.893, 1.134, 9.743], [-7.857, 4.536, 9.743], [-1.964, 1.134, 9.743], [-3.929, 4.536, 9.743], [-9.822, 1.134, 9.743], [0.0, 4.536, 9.743], [-7.875, 2.332, 11.547], [-9.799, 5.617, 11.576], [-3.901, 2.216, 11.572], [-5.926, 5.633, 11.561], [-0.012, 2.212, 11.564], [-1.947, 5.735, 11.543], [-5.936, 1.108, 12.193], [-7.853, 4.559, 12.23], [-1.954, 1.157, 12.209], [-3.897, 4.514, 12.19], [-9.787, 1.09, 12.229], [-11.817, 4.491, 12.222], [-7.811, 0.383, 13.652], [-10.163, 2.999, 13.965], [-4.216, -0.317, 13.895], [-5.596, 3.139, 13.861], [0.299, -0.441, 13.954], [-2.027, 3.781, 13.643], [-7.857, 2.173, 15.234], [-9.924, 5.413, 15.403], [-3.973, 2.093, 15.192], [-5.839, 5.459, 15.273], [0.083, 2.052, 15.426], [-1.968, 5.611, 15.172], [-6.05, 0.851, 16.184], [-7.896, 4.526, 14.739], [-1.915, 1.147, 14.708], [-3.712, 4.248, 16.228], [-9.601, 0.815, 16.24], [-0.259, 4.25, 16.268], [-3.214, 7.523, 17.918], [-12.385, 11.169, 18.165], [-9.656, 7.628, 18.162], [-6.647, 10.694, 17.956], [-5.858, 7.44, 18.078], [-3.334, 10.733, 18.069], [-12.333, 7.079, 18.067], [-9.188, 10.45, 18.035], [-2.361, 5.849, 19.635], [-11.036, 9.334, 19.547], [-7.821, 5.872, 19.424], [-4.978, 9.357, 19.545], [-5.009, 12.226, 19.471], [-13.584, 9.025, 19.492], [-10.467, 12.287, 19.521], [-7.681, 8.74, 19.529], [-5.134, 5.932, 21.928], [-2.187, 9.335, 21.928], [-11.027, 5.932, 21.928], [-8.08, 9.335, 21.928], [-4.633, 8.756, 21.928], [-13.472, 12.158, 21.928], [-10.526, 8.756, 21.928], [-7.579, 12.158, 21.928], [-3.661, 11.036, 23.353], [-12.5, 7.634, 23.353], [-9.554, 11.036, 23.353], [-6.607, 7.634, 23.353], [-3.16, 7.055, 23.353], [-11.999, 10.457, 23.353], [-9.053, 7.055, 23.353], [-6.106, 10.457, 23.353], [-3.661, 7.634, 25.71], [-12.5, 11.036, 25.71], [-9.554, 7.634, 25.71], [-6.607, 11.036, 25.71], [-6.106, 7.055, 25.71], [-3.16, 10.457, 25.71], [-11.999, 7.055, 25.71], [-9.053, 10.457, 25.71], [-2.187, 5.932, 27.134], [-11.027, 9.335, 27.134], [-8.08, 5.932, 27.134], [-5.134, 9.335, 27.134], [-4.633, 12.158, 27.134], [-13.472, 8.756, 27.134], [-10.526, 12.158, 27.134], [-7.579, 8.756, 27.134]]}, "notes_on_the_results": {"warnings": ["The ceramic's top, from which the height is taken, is at its highest O, and 0.49 Å above the bare face's. Of the atoms in its outer 1 Å, 4 of 6 O have risen by 0.41 to 0.49 Å, 3 of 6 La have risen by 0.10 to 0.26 Å and 2 of 6 O have sunk by 1.03 to 1.07 Å. The rest have kept their heights within 0.1 Å.", "Ga(010) is a costly face of α-Ga (1.32 J/m², against 0.75 for (100) by the same method), so it overstates how strongly gallium can hold."]}, "run_times": ["search of a film's placings with PET-MAD (108 atoms): 122 s on 16 vCPUs (AMD EPYC).", "r²SCAN+rVV10 relaxation of a slab, 5 runs (48 to 108 atoms): 48 to 769 s each on 16 vCPUs (AMD EPYC, Intel Xeon).", "r²SCAN+rVV10 levels of a slab (108 atoms): 96 s on 16 vCPUs (Intel Xeon)."]}